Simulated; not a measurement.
{"formula": "Ca3Ni2O7", "space_group": "Cmc2_1", "property": "phonon spectrum", "method": {"name": "harmonic phonons by finite displacements in r²SCAN+U", "program": "The DFT code for the forces and phonopy 4.13 for the interpolation, with our own scripts for the force constants and sums", "known_error": "In our tests on crystals that r²SCAN makes magnetic metals, the highest optical frequency at Γ, without any longitudinal shift, was typically 4% from the measured one and at worst 19% (12 crystals), but it gave a stable ferromagnet (hcp Co) a large imaginary mode in two programs."}, "notes": ["The force constants are from frozen waves at 6 distinct wavevectors, on a superlattice that is at least 10 Å across.", "The electrons are smeared by 0.15 eV, which weakens any anomaly that comes from the Fermi surface.", "The sums over the modes are given whether or not the crystal survives to each temperature, and leave out anharmonicity, thermal expansion, the electrons' part and the spins' part.", "The forces are those of its calculated ferrimagnetic order at 0 K.", "The k-points can move a metal's low modes far: in our tests a denser mesh raised one by half in one metal, and made a large imaginary one real in another.", "The spectrum is that of this magnetic state, and weak moments that the real metal lacks could hide an instability.", "An instability that the Fermi surface causes between the calculated wavevectors could be missed, as could a weak one to a uniform strain.", "The Debye temperature is that of a Debye spectrum with the same mean frequency, and can lie far from the usual one, which rests on the sound waves.", "The dispersion's lines are in the reciprocal axes of the conventional cell, and run from Γ up to the wave that doubles the primitive cell. A point with * is interpolated, which is least sure for the lowest branches, and can make a real mode imaginary.", "Wavevectors q are in the reciprocal axes of the conventional cell.", "The remaining notes are on the crystal's structure and ground state.", "r²SCAN+U can choose the wrong magnetic order, or give one to a crystal that really has none."], "caution": "Some of these results are doubtful; see the notes after them.", "structure": {"cell": {"a": 19.141, "b": 5.238, "c": 5.245}, "sites": [["Ca", "4a", 0, 0.2416, 0], ["Ca", "8b", 0.1855, 0.2438, 0.0815], ["Ni", "8b", 0.0975, 0.2494, 0.5448], ["O", "4a", 0, 0.3225, 0.5506], ["O", "8b", 0.0833, 0.0399, 0.2548], ["O", "8b", 0.1112, 0.4628, 0.8301], ["O", "8b", 0.1953, 0.206, 0.5437]], "relaxed_in": "r²SCAN+U (U = 2.4 eV on Ni)", "starting_structure": "a calculated one from the Materials Project"}, "values": {"has_imaginary_modes": false, "highest_frequency_cm-1": 573, "optical_frequencies_at_gamma_cm-1": [114, 118, 129, 147, 153, 155, 165, 168, 182, 187, 189, 194, 205, 208, 215, 223, 224, 225, 226, 230, 230, 232, 235, 237, 253, 258, 268, 268, 268, 273, 276, 279, 299, 302, 314, 321, 327, 327, 328, 349, 357, 367, 371, 379, 395, 406, 413, 421, 444, 445, 458, 480, 480, 483, 486, 509, 516, 524, 527, 545, 546, 548, 552, 557, 560, 564, 566, 567, 571], "frequencies_at_zone_boundary_cm-1": {"q = (1, 0, 0)": [63, 63, 75, 77, 117, 125, 140, 154, 162, 168, 171, 172, 176, 178, 193, 206, 208, 213, 214, 219, 223, 224, 229, 232, 236, 241, 245, 258, 258, 264, 268, 271, 276, 276, 290, 290, 305, 310, 321, 325, 328, 331, 346, 357, 367, 374, 385, 393, 404, 415, 419, 442, 445, 458, 478, 480, 482, 487, 517, 519, 523, 528, 545, 545, 548, 548, 556, 560, 564, 567, 571, 573], "q = (1/2, 1/2, 0)": [74, 89, 98, 114, 120, 134, 134, 144, 146, 153, 171, 173, 178, 188, 193, 195, 199, 206, 206, 220, 224, 228, 233, 233, 244, 248, 248, 251, 259, 261, 269, 277, 278, 292, 294, 297, 304, 306, 318, 331, 334, 339, 348, 352, 372, 376, 383, 384, 418, 424, 429, 435, 457, 459, 461, 464, 474, 477, 512, 515, 517, 524, 529, 532, 543, 544, 547, 549, 552, 556, 559, 562], "q = (1/2, 1/2, 1/2)": [97, 97, 110, 110, 118, 118, 137, 137, 141, 141, 161, 161, 176, 176, 193, 193, 196, 196, 202, 202, 210, 210, 232, 232, 240, 240, 256, 256, 274, 274, 287, 287, 292, 292, 306, 306, 312, 312, 326, 326, 342, 342, 346, 346, 372, 372, 379, 379, 422, 422, 426, 426, 466, 466, 480, 480, 483, 483, 526, 526, 535, 535, 539, 539, 547, 547, 549, 549, 558, 558, 567, 567], "q = (0, 0, 1/2)": [101, 101, 109, 109, 123, 123, 147, 147, 148, 148, 168, 168, 186, 186, 198, 198, 199, 199, 210, 210, 214, 214, 250, 250, 251, 251, 268, 268, 270, 270, 279, 279, 281, 281, 292, 292, 305, 305, 317, 317, 331, 331, 332, 332, 383, 383, 383, 383, 419, 419, 423, 423, 444, 444, 471, 471, 473, 473, 510, 510, 516, 516, 524, 524, 541, 541, 551, 551, 555, 555, 562, 562], "q = (1, 0, 1/2)": [105, 105, 111, 111, 132, 132, 134, 134, 147, 147, 180, 180, 183, 183, 198, 198, 202, 202, 215, 215, 222, 222, 237, 237, 239, 239, 260, 260, 262, 262, 279, 279, 284, 284, 299, 299, 316, 316, 325, 325, 328, 328, 329, 329, 383, 383, 388, 388, 418, 418, 421, 421, 444, 444, 469, 469, 473, 473, 512, 512, 516, 516, 524, 524, 540, 540, 552, 552, 556, 556, 562, 562]}, "dispersion_cm-1": {"(ζ, 0, 0)": {"ζ = 0": [0, 0, 0, 114, 118, 129, 147, 153, 155, 165, 168, 182, 187, 189, 194, 205, 208, 215, 223, 224, 225, 226, 230, 230, 232, 235, 237, 253, 258, 268, 268, 268, 273, 275, 279, 299, 302, 314, 321, 327, 327, 328, 349, 357, 367, 371, 379, 395, 406, 413, 421, 444, 445, 458, 480, 480, 483, 486, 509, 516, 524, 527, 545, 546, 548, 552, 557, 560, 564, 566, 567, 571], "ζ = 1/2*": [35, 35, 65, 99, 100, 139, 144, 154, 161, 162, 171, 179, 182, 191, 192, 199, 207, 212, 216, 222, 225, 227, 228, 231, 235, 238, 245, 253, 260, 261, 267, 271, 275, 279, 284, 295, 303, 312, 321, 326, 327, 330, 348, 357, 367, 373, 382, 394, 405, 414, 420, 443, 445, 458, 479, 481, 481, 486, 513, 517, 524, 528, 545, 545, 548, 549, 557, 560, 564, 567, 570, 571], "ζ = 1": [63, 63, 75, 77, 117, 125, 140, 154, 162, 168, 171, 172, 176, 178, 193, 206, 208, 213, 214, 219, 223, 224, 229, 232, 236, 241, 245, 258, 258, 264, 268, 271, 276, 276, 290, 290, 305, 310, 321, 325, 328, 331, 346, 357, 367, 374, 385, 393, 404, 415, 419, 442, 445, 458, 478, 480, 482, 487, 517, 519, 523, 528, 545, 545, 548, 548, 556, 560, 564, 567, 571, 573]}, "(0, ζ, 0)": {"ζ = 0": [0, 0, 0, 114, 118, 129, 147, 153, 155, 165, 168, 182, 187, 189, 194, 205, 208, 215, 223, 224, 225, 226, 230, 230, 232, 235, 237, 253, 258, 268, 268, 268, 273, 275, 279, 299, 302, 314, 321, 327, 327, 328, 349, 357, 367, 371, 379, 395, 406, 413, 421, 444, 445, 458, 480, 480, 483, 486, 509, 516, 524, 527, 545, 546, 548, 552, 557, 560, 564, 566, 567, 571], "ζ = 1/2*": [74, 87, 106, 114, 114, 129, 142, 143, 145, 149, 175, 178, 181, 181, 192, 195, 198, 205, 206, 220, 224, 229, 232, 235, 245, 246, 248, 251, 259, 261, 269, 277, 281, 287, 293, 301, 304, 305, 317, 331, 336, 337, 348, 352, 372, 378, 380, 385, 418, 424, 428, 435, 458, 460, 460, 465, 473, 477, 512, 516, 517, 524, 529, 533, 543, 544, 548, 549, 551, 555, 559, 561], "ζ = 1": [63, 63, 75, 77, 117, 125, 140, 154, 162, 168, 171, 172, 176, 178, 193, 206, 208, 213, 214, 219, 223, 224, 229, 232, 236, 241, 245, 258, 258, 264, 268, 271, 276, 276, 290, 290, 305, 310, 321, 325, 328, 331, 346, 357, 367, 374, 385, 393, 404, 415, 419, 442, 445, 458, 478, 480, 482, 487, 517, 519, 523, 528, 545, 545, 548, 548, 556, 560, 564, 567, 571, 573]}, "(0, 0, ζ)": {"ζ = 0": [0, 0, 0, 114, 118, 129, 147, 153, 155, 165, 168, 182, 187, 189, 194, 205, 208, 215, 223, 224, 225, 226, 230, 230, 232, 235, 237, 253, 258, 268, 268, 268, 273, 275, 279, 299, 302, 314, 321, 327, 327, 328, 349, 357, 367, 371, 379, 395, 406, 413, 421, 444, 445, 458, 480, 480, 483, 486, 509, 516, 524, 527, 545, 546, 548, 552, 557, 560, 564, 566, 567, 571], "ζ = 1/4*": [60, 64, 93, 122, 128, 129, 129, 148, 149, 161, 164, 170, 180, 184, 186, 188, 204, 213, 219, 219, 227, 228, 235, 240, 243, 246, 253, 253, 269, 270, 271, 273, 284, 286, 292, 297, 297, 309, 319, 326, 327, 332, 341, 353, 366, 373, 384, 392, 408, 414, 422, 438, 442, 454, 472, 472, 480, 483, 510, 513, 522, 530, 534, 536, 541, 549, 551, 556, 557, 559, 561, 567], "ζ = 1/2": [101, 101, 109, 109, 123, 123, 147, 147, 148, 148, 168, 168, 186, 186, 198, 198, 199, 199, 210, 210, 214, 214, 250, 250, 251, 251, 268, 268, 270, 270, 279, 279, 281, 281, 292, 292, 305, 305, 317, 317, 331, 331, 332, 332, 383, 383, 383, 383, 419, 419, 423, 423, 444, 444, 471, 471, 473, 473, 510, 510, 516, 516, 524, 524, 541, 541, 551, 551, 555, 555, 562, 562]}}, "density_of_states": {"bin_width_cm-1": 40, "percent_of_modes": [0, 1, 5, 7, 10, 11, 10, 9, 8, 6, 5, 7, 4, 14, 3]}, "mean_frequency_cm-1": 326, "mean_frequency_by_element_cm-1": {"Ca": 216, "Ni": 302, "O": 381}, "debye_temperature_of_the_mean_frequency_K": 626, "widest_gap_cm-1": 22, "branch_groups": [{"branches": 48, "range_cm-1": [0, 395], "kinetic_energy_percent": {"O": 44, "Ca": 36, "Ni": 20}}, {"branches": 10, "range_cm-1": [404, 487], "kinetic_energy_percent": {"O": 85}}, {"branches": 14, "range_cm-1": [509, 573], "kinetic_energy_percent": {"O": 90}}], "zero_point_energy_meV_per_atom": 60.7, "vibrational_free_energy_meV_per_atom": {"50 K": 61, "100 K": 59, "200 K": 51, "298 K": 35, "600 K": -52, "1000 K": -223}, "vibrational_entropy_J_per_K_mol_atoms": {"50 K": 0.8, "100 K": 3.9, "200 K": 12.1, "298 K": 19.3, "600 K": 34.7, "1000 K": 47.0}, "isochoric_heat_capacity_J_per_K_mol_atoms": {"50 K": 2.1, "100 K": 7.7, "200 K": 16.0, "298 K": 20.0, "600 K": 23.5, "1000 K": 24.4}, "isochoric_specific_heat_at_298_K_J_per_g_K": 0.685, "mean_on_site_force_constant_N_per_m": {"Ca": 126, "Ni": 371, "O": 156}, "rms_displacement_along_one_axis_at_298_K_Å": {"Ca": 0.084, "Ni": 0.06, "O": 0.089}, "rms_displacement_along_one_axis_at_0_K_Å": {"Ca": 0.048, "Ni": 0.035, "O": 0.059}, "rms_displacement_by_axis_at_298_K_Å": {"Ca": {"a": 0.073, "b": 0.089, "c": 0.089}, "Ni": {"a": 0.059, "b": 0.061, "c": 0.059}, "O": {"a": 0.088, "b": 0.088, "c": 0.092}}}, "ground_state": {"method": "r²SCAN+U", "program": "dft", "energy_above_hull_meV_per_atom": 76, "magnetic_order": "ferrimagnetic", "kind_of_order_is_decided_in_this_method": false}, "notes_on_the_results": {"notes": ["The zone's boundary is listed only where a wave doubles the cell. The softest mode there has 37% of its kinetic energy on Ni, 33% on O and 30% on Ca, and moves the atoms mostly along c.", "It's calculated as a metal, without LO–TO splitting, so if the real crystal has a gap, the top of each band of modes may be too low.", "The remaining notes are on the crystal's structure and ground state.", "The magnetic order is undecided, since the lowest states are too close to rank with confidence.", "The crystal comes out as a metal with its U, which suits insulators: a U favours moments, and an order of charges or orbitals that would open a gap can be missed."]}, "run_times": {"this_property": ["r²SCAN+U single point, 168 runs (spin-polarised): from 47 s (24 atoms, 160 k-points) to 4.6 min (48 atoms, 80 k-points) on 16 vCPUs, summing to 6.6 h.", "phonopy, phonon spectrum and thermal properties from given force constants (24 atoms): 2 s on 4 vCPUs (AMD EPYC).", "phonopy, phonon density of states from given force constants (24 atoms): 2 s on 4 vCPUs (AMD EPYC).", "phonopy, phonon dispersion from given force constants (24 atoms): 2 s on 4 vCPUs (AMD EPYC).", "Together these used 106 vCPU-hours."]}}